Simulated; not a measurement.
{"formula": "Y5CN4", "space_group": "R-3m", "property": "magnetic moments under pressure", "method": {"name": "r²SCAN, from cells of slightly less and more volume with the shape and atoms relaxed, at 0 K", "program": "dft", "known_error": "In our tests of r²SCAN on three strongly magnetic metals, the net moment's fall with pressure was within 12% of the measured one in two of them, but three times too small in YFe₂, and in 29 crystals whose d ln m/d ln V was 1 or more, another meta-GGA found no magnetic order in half, and typically differed by a factor of two in the rest."}, "notes": ["The remaining notes are on the crystal's structure and ground state.", "r²SCAN can give a metal moments that are too large, or that the real one lacks, and can choose the wrong order."], "caution": "The crystal's structure or ground state is in some doubt; see the notes after the results.", "values": {"log_moment_slope_with_log_volume": 0.81, "hydrostatic_bulk_modulus_GPa": 159}, "structure": {"cell": {"a": 3.475, "c": 43.175}, "sites": [["Y", "3a", 0, 0, 0], ["Y", "6c", 0, 0, 0.2026], ["Y", "6c", 0, 0, 0.3987], ["C", "3b", 0, 0, 0.5], ["N", "6c", 0, 0, 0.0979], ["N", "6c", 0, 0, 0.3007]], "relaxed_in": "r²SCAN", "starting_structure": "a calculated one from the Alexandria database"}, "ground_state": {"method": "r²SCAN", "program": "dft", "energy_above_hull_meV_per_atom": 93, "magnetic_order": "antiferromagnetic", "kind_of_order_is_decided_in_this_method": false}, "notes_on_the_results": {"notes": ["With 2% less and more volume (steps of 0.02 in ln V), and the shape and atoms relaxed, in the same magnetic order, the pressure changes by +3.32 and −3.06 GPa, which is a bulk modulus of 159 GPa. Each 1% of volume changes a by 0.34% and c by 0.33%.", "The integral of the spin density's size, which is 0.08 μB per atom, changes by −1.60% when squeezed and by +1.64% when stretched, so d ln m/d ln V is 0.81.", "The remaining notes are on the crystal's structure and ground state.", "The magnetic order is undecided, since the lowest states are too close to rank with confidence."]}, "run_times": {"this_property": ["r²SCAN relaxation in a fixed cell, 5 runs (20 atoms, 400 k-points, spin-polarised): from 22 s to 45 s (both of those: 3 steps) on 16 vCPUs (AMD EPYC), summing to 2.6 min."]}}